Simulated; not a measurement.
{"formula": "Mg3Au4Ga2", "space_group": "C2/m", "property": "plasma frequency and Fermi velocity", "method": {"name": "r²SCAN", "program": "The DFT code and BoltzTraP2 26.3.1", "known_error": "In our tests on 28 metals, its plasma frequencies missed the measured ones by 13% in the median and were mostly too high, most of all in the magnets Fe and FeSn, at 1.7 and 2.6 times the measured."}, "notes": ["BoltzTraP2 interpolated the bands from 326 irreducible k-points. The sums over the Fermi surface are at 300 K, without spin–orbit coupling. The plasma frequency is Drude's, unscreened. All electrons are taken to have one mean free path λ, which isn't calculated. Correlations that make electrons heavier are left out."], "structure": {"cell": {"a": 7.97, "b": 4.571, "c": 9.114, "beta": 101.89}, "sites": [["Mg", "2a", 0, 0, 0], ["Mg", "4i", 0.3861, 0, 0.2218], ["Au", "4i", 0.075, 0, 0.3317], ["Au", "4i", 0.3086, 0, 0.9084], ["Ga", "4i", 0.2418, 0, 0.6069]], "relaxed_in": "r²SCAN", "starting_structure": "a calculated one from the Alexandria database"}, "values": {"plasma_frequency_eV": 6.63, "rms_fermi_velocity_1e5_m_per_s": 10.7, "resistivity_times_mean_free_path_1e-16_ohm_m2": 12.5, "lowest_plasma_frequency_eV": 6.38, "highest_plasma_frequency_eV": 6.9, "resistivity_times_mean_free_path_along_best_axis_1e-16_ohm_m2": 11.9, "resistivity_times_mean_free_path_along_worst_axis_1e-16_ohm_m2": 13.9}, "ground_state": {"method": "r²SCAN", "program": "dft", "energy_above_hull_meV_per_atom": 33, "magnetic_order": "none"}, "notes_on_the_results": {"notes": ["The plasma frequency is 6.90 eV at 21° from [101], 6.60 along b and 6.38 at 13° from [10−1], with a root mean square of 6.63. On their own k-mesh, these sums have 0.26 states per eV and atom at the Fermi level.", "The resistivity times λ is 11.9 × 10⁻¹⁶ Ω m² at 3° from the normal to the bc plane, 12.0 along b and 13.9 at 3° from c, with a harmonic mean of 12.5."]}, "run_times": {"this_property": ["r²SCAN single point with band energies, 3 runs (9 atoms, 288 k-points): from 9 s (bands at 141 k-points) to 19 s (bands at 326 k-points) on 16 vCPUs (AMD EPYC), summing to 40 s.", "BoltzTraP2, band interpolation and Boltzmann transport, 2 runs (9 atoms, 6 bands): 8 s (141 irreducible k-points) and 13 s (326 irreducible k-points) on 4 vCPUs (AMD EPYC).", "Together these used 12 vCPU-minutes."]}}